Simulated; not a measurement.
{"formula": "Rb2SrZn3F12", "space_group": "R-3m", "property": "magnetic ordering temperature, exchange couplings and magnons", "method": {"name": "r²SCAN linear response, with a classical Monte Carlo", "program": "The DFT code and UppASD 6.0.2", "known_error": "Our tests had too few crystals with such spins to give its error, but a weak ferromagnet's temperature can be over ten times too high."}, "notes": ["These values belong to the calculated collinear order, which may well not be the real one, and another order would have others.", "The spins are turned slightly, with all the electrons free to relax, and the energy is mapped on E = −Σ J e·e over pairs of unit vectors, so a positive J favours parallel spins.", "The response is on a k-mesh of 343 points, with 192 empty bands and a smearing of 0.1 eV.", "The Curie–Weiss temperature is much rougher than an ordering temperature, and can have the wrong sign where couplings compete.", "An element's sites are numbered as they come in the structure.", "The remaining notes are on the crystal's structure and ground state.", "Without a U, r²SCAN can turn an insulating oxide or halide with moments into a metal.", "r²SCAN can give a metal moments that are too large, or that the real one lacks, and can choose the wrong order."], "caution": "Some of these results are doubtful; see the notes after them.", "structure": {"cell": {"a": 7.513, "c": 16.692}, "sites": [["Rb", "6c", 0, 0, 0.3917], ["Sr", "3a", 0, 0, 0], ["Zn", "9d", 0.5, 0, 0.5], ["F", "18h", 0.1258, 0.8742, 0.1491], ["F", "18h", 0.1528, 0.8472, 0.7211]], "relaxed_in": "r²SCAN", "starting_structure": "a calculated one from the Alexandria database"}, "values": {"curie_temperature_K": null}, "ground_state": {"method": "r²SCAN", "program": "dft", "energy_above_hull_meV_per_atom": 19, "magnetic_order": "ferromagnetic", "kind_of_order_is_decided_in_this_method": false}, "notes_on_the_results": {"notes": ["None of the figures below is given as a value, since its spins lie on molecules or small clusters, whose atoms turn together, and the model takes each atom for a spin of its own.", "An oxide or a halide without a gap is often a false metal, whose couplings can be far from the real crystal's.", "In this calculation it is a metal. Its spins are Zn 0.46 and F2 0.10 μB, with what they induce around them.", "The chief couplings in meV, each with the first atom's number of such neighbours: Zn–F2 +55.4 (2 at 1.88 Å), −0.14 (4 at 4.06 Å), +2.0 (4 at 4.33 Å), +0.2 (4 at 4.33 Å); F2–F2 +0.8 (2 at 2.97 Å), −0.09 (2 at 3.44 Å), +8.2 (1 at 3.77 Å); Zn–Zn +10.7 (4 at 3.76 Å).", "All of one atom's couplings add up to: Zn +162, F2 +69.9 meV. The model fades them out between 7 and 14 Å, and each sum is of the faded ones, though the chief couplings are given whole.", "In the model this order is stable against every small turn, so no spiral, canting or other order lies lower.", "In a classical Monte Carlo (UppASD) it orders at 121 K, against 441 K in mean field. Moments this small change their size as they turn, which the model leaves out, so the temperatures may be wrong by a factor of two or more. The Curie–Weiss temperature is +350 K.", "Magnons, by UppASD's linear spin-wave theory without anisotropy: their band is 1720 meV wide, and the stiffness D of ħω = Dq² is 291 meV Å², the geometric mean of three principal values that run from 47 to 720. That is an exchange stiffness A of 0.86 pJ/m. The higher magnons would be broadened by the electrons' spin flips. The model holds these small moments at a fixed size, so its magnons may be far off.", "The remaining notes are on the crystal's structure and ground state.", "The magnetic order is undecided, since the lowest states are too close to rank with confidence.", "The ground state's Fermi level lies about 0.3 eV below a gap of about 5.9 eV, with 2 holes between them for every 18 atoms."]}, "run_times": {"this_property": ["r²SCAN single point (18 atoms, 4×4×4 k-mesh, spin-polarised, light settings): 20 s on 4 vCPUs (Intel Xeon).", "r²SCAN single point with exchange couplings (18 atoms, 7×7×7 k-mesh, spin-polarised): 86 min on 16 vCPUs (Intel Xeon).", "UppASD, classical Heisenberg Monte Carlo temperature scan with the model's ground state and spin waves (9 spins and 1,743 couplings per cell, supercells of some thousands of spins): 35 s on 16 vCPUs (AMD EPYC).", "Together these used 23 vCPU-hours."]}}